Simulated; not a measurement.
{"formula": "MgSbF6", "space_group": "R-3", "property": "infrared spectrum", "method": {"name": "r²SCAN, from the harmonic vibrations at Γ and the Born charges, with those charges from Berry phases, and with the electronic permittivity in HSE06", "program": "dft", "known_error": "In our tests of r²SCAN on 200 measured infrared and Raman lines of 41 crystals, half of the frequencies were within 1.6% and nine in ten within 7%, soft ones worst, but no intensity was compared with a measurement; none of those tests was on a magnet."}, "notes": ["In our tests HSE06's electronic permittivity was 5% below the measured one in MnO, and 7 to 25% below PBEsol+U's in four oxides.", "By symmetry, the optical modes are 3Ag + 3Eg, seen in Raman spectra alone; and 4Au + 4Eu, seen in infrared spectra alone.", "Only a few kinds of bond are examined in naming a mode's motion, so it may also stretch others.", "The magnetic order has less symmetry than the atoms, and the modes are averaged over its domains, so any splitting that it causes is left out.", "The lines are at their harmonic, transverse frequencies. Stability away from Γ wasn't calculated. Intensities are areas, averaged over directions and for a mole of the formula as it's written. A relative one has the largest as 100, and is null where symmetry forbids the line. Brackets give the direction of the field that is absorbed. Only the main shares of the kinetic energy are given.", "The values leave out spin–orbit coupling.", "The remaining notes are on the crystal's structure and ground state.", "r²SCAN can choose the wrong magnetic order, or give one to a crystal that really has none."], "caution": "The crystal's structure or ground state is in some doubt; see the notes after the results.", "structure": {"cell": {"a": 5.231, "c": 14.037}, "sites": [["Mg", "3a", 0, 0, 0], ["Sb", "3b", 0, 0, 0.5], ["F", "18f", 0.0051, 0.3812, 0.749]], "relaxed_in": "r²SCAN", "starting_structure": "a calculated one from the Materials Project"}, "values": {"infrared_active_lines": 8, "strongest_line_cm-1": 406, "its_intensity_km_per_mol": 1490, "total_intensity_km_per_mol": 2732, "highest_polar_longitudinal_frequency_cm-1": 574, "lines": [{"frequency_cm-1": 113, "symmetry": "Eg", "relative_intensity": null, "raman_active": true, "kinetic_energy": "F 100%"}, {"frequency_cm-1": 124, "symmetry": "Eu (⊥ c)", "relative_intensity": 1, "raman_active": false, "kinetic_energy": "F 92%"}, {"frequency_cm-1": 126, "symmetry": "Au (∥ c)", "relative_intensity": 1, "raman_active": false, "kinetic_energy": "F 84%, Sb 16%"}, {"frequency_cm-1": 180, "symmetry": "Eu (⊥ c)", "relative_intensity": 9, "raman_active": false, "kinetic_energy": "F 70%, Sb 16%"}, {"frequency_cm-1": 191, "symmetry": "Ag", "relative_intensity": null, "raman_active": true, "kinetic_energy": "F 100%"}, {"frequency_cm-1": 194, "symmetry": "Au (∥ c)", "relative_intensity": 8, "raman_active": false, "kinetic_energy": "F 83%"}, {"frequency_cm-1": 235, "symmetry": "Ag", "relative_intensity": null, "raman_active": true, "kinetic_energy": "F 100%"}, {"frequency_cm-1": 254, "symmetry": "Eg", "relative_intensity": null, "raman_active": true, "kinetic_energy": "F 100%"}, {"frequency_cm-1": 357, "symmetry": "Eu (⊥ c)", "relative_intensity": 9, "raman_active": false, "kinetic_energy": "Mg 56%, F 22%, Sb 22%"}, {"frequency_cm-1": 369, "symmetry": "Au (∥ c)", "relative_intensity": 0, "raman_active": false, "kinetic_energy": "Mg 60%, Sb 25%, F 16%"}, {"frequency_cm-1": 406, "symmetry": "Eu (⊥ c)", "relative_intensity": 100, "raman_active": false, "kinetic_energy": "F 72%, Mg 20%", "motion": "stretches Mg–F and Sb–F"}, {"frequency_cm-1": 412, "symmetry": "Au (∥ c)", "relative_intensity": 55, "raman_active": false, "kinetic_energy": "F 74%, Mg 18%", "motion": "stretches Mg–F and Sb–F"}, {"frequency_cm-1": 435, "symmetry": "Eg", "relative_intensity": null, "raman_active": true, "kinetic_energy": "F 100%", "motion": "stretches Sb–F"}, {"frequency_cm-1": 562, "symmetry": "Ag", "relative_intensity": null, "raman_active": true, "kinetic_energy": "F 100%", "motion": "stretches Sb–F"}]}, "ground_state": {"method": "r²SCAN", "program": "dft", "energy_above_hull_meV_per_atom": 132, "magnetic_order": "antiferromagnetic"}, "notes_on_the_results": {"notes": ["The Born charges, as means over directions and each element's atoms, are 2.38 for Mg, 4.21 for Sb and −1.10 for F. A line's dipole needn't follow from the mean Born charges, since their principal values run from −2.14 to −0.55 for F.", "The remaining notes are on the crystal's structure and ground state.", "In r²SCAN, a gap as narrow as this crystal's is often half the real one, or less.", "By the formula's charges, its Sb has a partly filled s shell, so in the real crystal those ions may split into two valences, and have no moments. In our tests the lowest forms of BaBiO₃, SrBiO₃ and BiO₂ had two Bi sites and no moments."]}, "run_times": {"this_property": ["r²SCAN finite-difference Γ-point phonons with their ground state (16 atoms, 168 k-points, spin-polarised): 25 min on 16 vCPUs (Intel Xeon).", "r²SCAN single point with Berry-phase polarisation, 25 runs (16 atoms, 245 k-points, spin-polarised): 23 to 66 s each on 16 vCPUs, summing to 19 min.", "HSE06 single point (16 atoms, 36 k-points, spin-polarised): 61 s on 16 vCPUs (Intel Xeon).", "HSE06 DFPT permittivity and Born charges with their ground state (16 atoms, 36 k-points, further k-points of its own for the field's response, spin-polarised): 8.3 min on 32 vCPUs (Intel Xeon).", "Together these used 16 vCPU-hours."]}}